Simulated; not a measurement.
{"formula": "TiNb3Cr8", "space_group": "P3m1", "property": "electric field gradients and quadrupole couplings", "method": {"name": "r²SCAN", "program": "dft", "known_error": "In our tests on 74 crystals, none a known magnet or with a U, 83 quadrupole couplings lay typically 10% from the measured ones, but small ones can be far off, and in four salts with nearly degenerate d orbitals Fe's Mössbauer splittings were mostly 1.6 to 3 times too large."}, "notes": ["The gradients are for atoms at rest. Vzz is the tensor's principal value of largest size. A coupling is the size of eQVzz/h, for the isotope's tabulated quadrupole moment Q (Stone, IAEA, INDC(NDS)-0833, 2021). A site's number counts its element's sites in the structure's order.", "The gradients are those of the magnetic state, whose order, uneven filling of the orbitals or slight distortion can give a site a gradient or an asymmetry that the structure's symmetry forbids. Where it makes a site's atoms differ, the largest is given. An NQR line leaves out the hyperfine field of that order, which would split it.", "The remaining notes are on the crystal's structure and ground state.", "r²SCAN puts the magnetic metals Cr, Fe and Co too low in energy beside many of their compounds, so one that has been made can seem unstable, most of all where that element is among its competing phases."], "caution": "Some of these results are doubtful; see the notes after them.", "structure": {"cell": {"a": 4.865, "c": 8.011}, "sites": [["Ti", "1a", 0, 0, 0], ["Nb", "1a", 0, 0, 0.3773], ["Nb", "1b", "1/3", "2/3", 0.4988], ["Nb", "1b", "1/3", "2/3", 0.8809], ["Cr", "1c", "2/3", "1/3", 0.4392], ["Cr", "1c", "2/3", "1/3", 0.9386], ["Cr", "3d", 0.4974, 0.5026, 0.1879], ["Cr", "3d", 0.8366, 0.1634, 0.6904]], "relaxed_in": "r²SCAN", "starting_structure": "a calculated one from the Alexandria database"}, "values": {"sites": {"Ti": {"Vzz_1e21_V_per_m2": 0.45, "asymmetry": 0.0, "isotope": "49Ti", "quadrupole_coupling_size_MHz": 2.7, "highest_NQR_line_MHz": 0.58}, "Nb1": {"Vzz_1e21_V_per_m2": 1.88, "asymmetry": 0.0, "Vzz_axis": "along c (towards a neighbouring Ti)", "isotope": "93Nb", "quadrupole_coupling_size_MHz": 14.5, "highest_NQR_line_MHz": 2.42}, "Nb2": {"Vzz_1e21_V_per_m2": 1.12, "asymmetry": 0.0, "Vzz_axis": "along c (towards a neighbouring Nb)", "isotope": "93Nb", "quadrupole_coupling_size_MHz": 8.67, "highest_NQR_line_MHz": 1.44}, "Nb3": {"Vzz_1e21_V_per_m2": 0.22, "asymmetry": 0.0, "Vzz_axis": "along c (towards a neighbouring Nb)", "isotope": "93Nb", "quadrupole_coupling_size_MHz": 1.67, "highest_NQR_line_MHz": 0.278}, "Cr1": {"Vzz_1e21_V_per_m2": -3.58, "asymmetry": 0.0, "isotope": "53Cr", "quadrupole_coupling_size_MHz": 13.0, "highest_NQR_line_MHz": 6.48}, "Cr2": {"Vzz_1e21_V_per_m2": -3.76, "asymmetry": 0.0, "isotope": "53Cr", "quadrupole_coupling_size_MHz": 13.6, "highest_NQR_line_MHz": 6.82}, "Cr3": {"Vzz_1e21_V_per_m2": 1.57, "asymmetry": 0.29, "isotope": "53Cr", "quadrupole_coupling_size_MHz": 5.69, "highest_NQR_line_MHz": 2.89}, "Cr4": {"Vzz_1e21_V_per_m2": 1.2, "asymmetry": 0.71, "isotope": "53Cr", "quadrupole_coupling_size_MHz": 4.34, "highest_NQR_line_MHz": 2.34}}}, "ground_state": {"method": "r²SCAN", "program": "dft", "energy_above_hull_meV_per_atom": 140, "magnetic_order": "ferrimagnetic", "kind_of_order_is_decided_in_this_method": false}, "notes_on_the_results": {"notes": ["At Nb3, a coarser mesh of k-points changes the gradient by 6%.", "By Löwdin's projections, Nb1's d orbitals hold 4.25 electrons, and dxy + dx²−y² − (dxz + dyz)/2 − dz² is +0.03, with z along the axis of Vzz; Nb2's d orbitals hold 4.23 electrons, and dxy + dx²−y² − (dxz + dyz)/2 − dz² is +0.04, with z along the axis of Vzz; Nb3's d orbitals hold 4.28 electrons, and dxy + dx²−y² − (dxz + dyz)/2 − dz² is +0.03, with z along the axis of Vzz. These counts move charge from anions to cations, so they compare only between sites with like neighbours, and to about 0.03 electron. A positive imbalance makes Vzz more positive, but uneven p orbitals, which aren't counted, often outweigh it.", "At Ti, Cr1, Cr2, Cr3 and Cr4, a coarser mesh of k-points may change the gradient by up to a quarter, or by 0.04 × 10²¹ V/m² where it is small.", "The remaining notes are on the crystal's structure and ground state.", "DFT often gives a metal weak moments that the real one lacks, so this one's may not be real."]}, "run_times": {"this_property": ["r²SCAN single point with electric field gradients, 2 runs (12 atoms, spin-polarised): 56 s (600 k-points) and 1.8 min (1,352 k-points) on 16 vCPUs (AMD EPYC).", "r²SCAN single point (12 atoms, 600 k-points, spin-polarised): 72 s on 16 vCPUs (AMD EPYC).", "Together these used 63 vCPU-minutes."]}}